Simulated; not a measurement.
{"formula": "K2LiCu2Cl6", "space_group": "C2/m", "property": "plasma frequency and Fermi velocity", "method": {"name": "r²SCAN+U+rVV10 (U = 3 eV on Cu)", "program": "The DFT code and BoltzTraP2 26.3.1", "known_error": "In our tests on 28 metals, its plasma frequencies missed the measured ones by 13% in the median and were mostly too high, most of all in the magnets Fe and FeSn, at 1.7 and 2.6 times the measured."}, "notes": ["BoltzTraP2 interpolated the bands from 585 irreducible k-points. The sums over the Fermi surface are at 300 K, without spin–orbit coupling. The plasma frequency is Drude's, unscreened. All electrons are taken to have one mean free path λ, which isn't calculated. Correlations that make electrons heavier are left out.", "These figures depend on the U, and this method can leave a real Mott insulator metallic.", "These are the figures of the magnetic order that is given, and can change much with that order.", "The remaining notes are on the crystal's structure and ground state.", "r²SCAN+U+rVV10 can choose the wrong magnetic order, or give one to a crystal that really has none."], "caution": "Some of these results are doubtful; see the notes after them.", "values": {"plasma_frequency_eV": 1.09, "rms_fermi_velocity_1e5_m_per_s": 1.78, "resistivity_times_mean_free_path_1e-16_ohm_m2": 74.3, "lowest_plasma_frequency_eV": 0.09, "highest_plasma_frequency_eV": 1.86, "resistivity_times_mean_free_path_along_best_axis_1e-16_ohm_m2": 25.7, "resistivity_times_mean_free_path_along_worst_axis_1e-16_ohm_m2": null, "spin_polarisation_of_current_percent": -100}, "structure": {"cell": {"a": 12.447, "b": 6.816, "c": 7.157, "beta": 119.2}, "sites": [["K", "4i", 0.226, 0, 0.6991], ["Li", "2a", 0, 0, 0], ["Cu", "4i", 0.438, 0, 0.2706], ["Cl", "4i", 0.2396, 0, 0.144], ["Cl", "8j", 0.0515, 0.2448, 0.2951]], "relaxed_in": "r²SCAN+U+rVV10 (U = 3 eV on Cu)", "starting_structure": "a calculated one from the Alexandria database"}, "ground_state": {"method": "r²SCAN+U+rVV10", "program": "dft", "energy_above_hull_meV_per_atom": 73, "magnetic_order": "ferromagnetic", "kind_of_order_is_decided_in_this_method": false}, "notes_on_the_results": {"notes": ["The plasma frequency is 1.86 eV along b, 0.33 at 2° from a and 0.09 at 2° from the normal to the ab plane, with a root mean square of 1.09.", "The resistivity times λ is 25.7 × 10⁻¹⁶ Ω m² along b, 750 along a and 11000 normal to the ab plane, with a harmonic mean of 74.3. A product of over 999 isn't given as a value, since it is only rough, and the k-mesh's noise can make it far too low.", "The mean plasma frequency is 0.00 eV for the majority spin and 1.09 eV for the minority spin, which add in squares. In these sums the two spins have 0.00 and 0.35 states per eV and atom. With one relaxation time, the current's spin polarisation is 100%, in favour of the minority spin.", "A plasma frequency under 0.2 eV may be mostly the k-mesh's noise.", "Its free electrons move almost only along one direction. Such a metal often opens a gap by a Peierls distortion, which needs a larger cell or less symmetry than the relaxation allows.", "The remaining notes are on the crystal's structure and ground state.", "The magnetic order is undecided, since the lowest states are too close to rank with confidence.", "The ground state's Fermi level lies about 0.2 eV above a gap of about 0.4 eV, with 1 electron between them for every 11 atoms, and about 0.3 eV below a gap of about 3.5 eV, with 1 hole between them for every 11 atoms.", "The crystal comes out as a metal with its U, which suits insulators: a U favours moments, and an order of charges or orbitals that would open a gap can be missed."]}, "run_times": {"this_property": ["r²SCAN+U+rVV10 single point with band energies, 5 runs (11 atoms, 384 k-points, spin-polarised): from 41 s (bands at 320 k-points) to 2.0 min (bands at 585 k-points) on 16 vCPUs (Intel Xeon), summing to 5.2 min.", "BoltzTraP2, band interpolation and Boltzmann transport, 3 runs (11 atoms, 2 bands): from 2 s (88 irreducible k-points) to 4 s (585 irreducible k-points) on 4 vCPUs (AMD EPYC), summing to 8 s.", "Together these used 83 vCPU-minutes."]}}